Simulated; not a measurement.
{"formula": "K3SbTe3", "space_group": "P2_13", "property": "orbital make-up of the electronic states", "method": {"name": "r²SCAN+rVV10, with Löwdin's projections of the states", "program": "our DFT code", "known_error": "In our tests on 61 crystals, our DFT code and VASP agreed within 0.05 eV on a centre and 1 point on a share nine times in ten, but another choice of orbitals often changes a share by 10 to 60% of itself, and typically moves a centre by 0.1 eV, or by 0.3 for an early metal's d and 0.7 for a metal's p."}, "notes": ["Our DFT code projects the states on free atoms' orbitals, made orthogonal by Löwdin's method, and our own script averages over energy, so counts and shares are approximate.", "A shell's centre is the mean energy of the middle 80% of its filled states, over all its element's atoms, and its marks are the means around their 10% and 90% points. Its count includes its share of the bonds, so a formally empty shell has one too.", "Energies are from the valence-band top, and states are counted down to −17 eV. A shell may have gaps between its marks, so its centre is a mean and needn't be a level. Weight in a distant band can pull a mark far out, and the centre too.", "The shares of the highest filled and the lowest empty state are means over any states that are degenerate with them. Those within 0.3 eV can differ, since a flatter band nearby can outweigh that state.", "The rest of the states lies in shells that aren't named, such as most elements' outer s, or in no orbital, as between the atoms. Most metals' empty p shells aren't projected on, so their neighbours' counts and shares take in part of that weight.", "These states are calculated without spin–orbit coupling, which would split Sb 5p and Te 5p.", "The remaining notes are on the crystal's structure and ground state.", "The gap in r²SCAN+rVV10 is typically 20 to 30% too narrow, by our tests.", "With spin–orbit coupling a gap in r²SCAN+rVV10 is usually too narrow, so it needn't be nearer the real one than the gap without."], "caution": "The crystal's structure or ground state is in some doubt; see the notes after the results.", "structure": {"cell": {"a": 10.303}, "sites": [["K", "4a", 0.0767, 0.0767, 0.0767], ["K", "4a", 0.3176, 0.3176, 0.3176], ["K", "4a", 0.8262, 0.8262, 0.8262], ["Sb", "4a", 0.5319, 0.5319, 0.5319], ["Te", "12b", -0.0003, 0.2258, 0.3864]], "relaxed_in": "r²SCAN+rVV10", "starting_structure": "a measured one from the Crystallography Open Database"}, "values": {"filled_shells": {"K 3p": {"electrons_per_atom": 6.0, "centre_eV": -13.46, "lower_mark_eV": -13.8, "upper_mark_eV": -13.3}, "Sb 5s": {"electrons_per_atom": 1.8, "centre_eV": -8.63, "lower_mark_eV": -11.1, "upper_mark_eV": -3.8}, "Sb 5p": {"electrons_per_atom": 2.9, "centre_eV": null, "lower_mark_eV": null, "upper_mark_eV": -1.1}, "Te 5s": {"electrons_per_atom": 1.8, "centre_eV": -9.68, "lower_mark_eV": -11.0, "upper_mark_eV": -7.0}, "Te 5p": {"electrons_per_atom": 4.9, "centre_eV": -1.01, "lower_mark_eV": -2.9, "upper_mark_eV": -0.2}}, "shares_within_0.3_eV_of_the_valence_band_top_percent": {"Te 5p": 89, "Sb 5p": 5, "Sb 5s": 3, "the rest": 3}, "shares_within_0.3_eV_of_the_conduction_band_bottom_percent": {"Te 5p": 39, "Sb 5p": 37, "Sb 5s": 7, "Te 5s": 3, "the rest": 14}, "shares_of_the_highest_filled_state_percent": {"Te 5p": 84, "Sb 5p": 10, "Sb 5s": 3, "the rest": 2}, "shares_of_the_lowest_empty_state_percent": {"Te 5p": 43, "Sb 5p": 36, "Sb 5s": 7, "Te 5s": 3, "the rest": 10}}, "ground_state": {"method": "r²SCAN+rVV10", "program": "our DFT code", "energy_above_hull_meV_per_atom": 0, "magnetic_order": "none"}, "notes_on_the_results": {"notes": ["Part of Sb 5p lies far down, among the s bands, which pull its lower mark down to −7.5 eV, and can pull its centre too, which comes out at −2.72 eV, so neither is given as a value.", "The highest energy at which K 3p holds most of the states is −13.24 eV, and the next band begins 2.00 eV above that.", "The remaining notes are on the crystal's structure and ground state.", "The ground state's band edges weren't searched for again with spin–orbit coupling, so its gap with that may be too wide."]}, "run_times": {"this_property": ["Our DFT code, r²SCAN+rVV10 single point with density of states (28 atoms, 3×3×3 k-mesh, 6×6×6 k-mesh for the density of states): 2.7 min on 16 vCPUs (AMD EPYC)."]}}